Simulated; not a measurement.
{"formula": "Ti3MnC2As2", "space_group": "P3m1", "property": "magnetic ground state among collinear orders", "method": {"name": "r²SCAN", "program": "dft", "known_error": "On metals of V to Ni other than oxides and halides in our tests, it told rightly whether a magnet has a net moment or is an antiferromagnet in 82 of 96, made strong magnets' net moments 14% too large on average, and gave moments to 13 of 22 that have no magnetic order. Its competing phases and elements may have used any of our builds. Put on one zero, their energies agreed within 0.13 meV per atom in nine of ten, but about one magnetic run in fifty ended in another state."}, "notes": ["The moments are spins alone, and a site's is that within a sphere whose radius is about 0.4 of its atom's shortest bond.", "A label such as Ti1 counts that element's sites, in the structure's order.", "Moments that are too large can reverse the polarisation's sign, as they do in iron.", "In our tests r²SCAN made most magnetic metals' net moments too large, a few by over half. A weak moment can be several times too large, and even a large one may not be real."], "caution": "Some of these results are doubtful; see the notes after them.", "structure": {"cell": {"a": 3.196, "c": 11.556}, "sites": [["Ti", "1a", 0, 0, 0], ["Ti", "1a", 0, 0, 0.3188], ["Ti", "1b", "1/3", "2/3", 0.5147], ["Mn", "1b", "1/3", "2/3", 0.8193], ["C", "1c", "2/3", "1/3", 0.4169], ["C", "1c", "2/3", "1/3", 0.9062], ["As", "1a", 0, 0, 0.6785], ["As", "1b", "1/3", "2/3", 0.1595]], "relaxed_in": "r²SCAN", "starting_structure": "a calculated one from the Open Quantum Materials Database"}, "values": {"magnetic_order": "ferromagnetic", "kind_of_order_is_decided_in_this_method": false, "net_moment_μB_per_formula_unit": 2.01, "magnetisation_T": 0.23, "site_moments_μB": {"Ti1": -0.1, "Ti2": -0.05, "Mn": 2.33, "C2": -0.09, "As1": -0.08}, "spin_polarisation_at_fermi_level_percent": -6, "list_of_orders": [{"order": "parallel spins", "energy_meV_per_magnetic_atom": 0}, {"order": "spins opposed in none of the Mn–Mn pairs at 3.20 Å, none at 5.54 Å and all at 11.56 Å", "energy_meV_per_magnetic_atom": 2.1}, {"order": "spins opposed in 1/3 of the Mn–Mn pairs at 3.20 Å, 2/3 at 5.54 Å and none at 11.56 Å", "energy_meV_per_magnetic_atom": 55}, {"order": "spins opposed in 2/3 of the Mn–Mn pairs at 3.20 Å, 2/3 at 5.54 Å and all at 11.56 Å", "energy_meV_per_magnetic_atom": 154}]}, "ground_state": {"method": "r²SCAN", "program": "dft", "energy_above_hull_meV_per_atom": 93}, "notes_on_the_results": {"notes": ["By their coarse meshes of k-points, the list's energies can be several meV off.", "The polarisation is averaged over about 0.1 eV, and is negative since it favours the minority spin.", "The magnetic order is undecided, since the lowest states are too close to rank with confidence. One of them has opposed spins and no net moment, and the values are for another.", "This is the lowest state found from ten collinear starts. The list's distances and energies, per Mn, are from rougher runs with fewer k-points, on the structure relaxed from parallel spins. With the full k-points, and relaxed only where that promised a gain, the best other state lies 0.2 meV per Mn higher. The list leaves out further states, from +156 up."]}}